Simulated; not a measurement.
{"formula": "Y20Sn12C", "space_group": "P2/m", "property": "relaxed structure and formation energy", "method": {"name": "r²SCAN", "program": "dft", "known_error": "On alloys and other crystals with few anions or none in our tests, it missed measured formation enthalpies by 0.05 eV per atom and volumes by 1.5% on average. Its competing phases and elements may have used any of our builds. Put on one zero, their energies agreed within 0.13 meV per atom in nine of ten, but about one magnetic run in fifty ended in another state."}, "notes": ["A learned potential took the relaxation's first steps, and DFT finished it. No distortion of lower symmetry was looked for, except any that an order of spins or orbitals brings, so the crystal may be unstable against one.", "The values with spin–orbit coupling rest on a further run, with no atom moved. All the others leave it out.", "The hull is built from a list of measured and predicted phases of these elements, in the same method. Most of those were relaxed by a learned potential and then loosely by DFT, which in a few left the potential's cell as it was.", "In our tests the cohesive energies of 22 transition metals missed by 0.4 eV per atom on average, and a compound carries its elements' errors in proportion.", "The states at the Fermi level are averaged over about 0.1 eV.", "A label such as Y1 counts that element's sites, in the structure's order.", "Our list of phases has no other structure of this formula, so none was compared.", "r²SCAN puts grey tin, the reference for Sn, about 0.1 eV per atom too far below white tin, the metal (against the real difference in Mehl et al., arXiv:2010.07168). So a metal's formation energy can be about 0.1 eV too high for each Sn atom, as our fit to measured intermetallics also finds, with a wide scatter. That changes its energy above the hull only where elemental Sn is a competing phase."], "structure": {"cell": {"a": 6.612, "b": 15.491, "c": 8.947, "beta": 90.01}, "sites": [["Y", "2i", 0, 0.3349, 0], ["Y", "2j", 0.5, 0.331, 0], ["Y", "2k", 0, 0.1686, 0.5], ["Y", "2l", 0.5, 0.1642, 0.5], ["Y", "2m", 0.224, 0, 0.7731], ["Y", "2n", 0.2516, 0.5, 0.26], ["Y", "4o", 0.2241, 0.1133, 0.1139], ["Y", "4o", 0.251, 0.3802, 0.6191], ["Sn", "2m", 0.2443, 0, 0.3998], ["Sn", "2n", 0.2537, 0.5, 0.8945], ["Sn", "4o", 0.2476, 0.1993, 0.8009], ["Sn", "4o", 0.2519, 0.3023, 0.302], ["C", "1a", 0, 0, 0]], "relaxed_in": "r²SCAN", "before_relaxation": {"source": "a guess, made by putting other elements into another crystal's structure, and relaxing or resizing it with learned potentials", "space_group": "P2/m", "cell": {"a": 6.623, "b": 15.498, "c": 8.941, "beta": 90.03}, "sites": [["Y", "2i", 0, 0.3349, 0], ["Y", "2j", 0.5, 0.3299, 0], ["Y", "2k", 0, 0.1692, 0.5], ["Y", "2l", 0.5, 0.1632, 0.5], ["Y", "2m", 0.2241, 0, 0.7727], ["Y", "2n", 0.2519, 0.5, 0.2581], ["Y", "4o", 0.2231, 0.1139, 0.1148], ["Y", "4o", 0.2512, 0.3798, 0.6195], ["Sn", "2m", 0.2409, 0, 0.4011], ["Sn", "2n", 0.2542, 0.5, 0.8935], ["Sn", "4o", 0.2484, 0.1992, 0.8009], ["Sn", "4o", 0.2508, 0.3027, 0.3023], ["C", "1a", 0, 0, 0]]}}, "values": {"formation_energy_eV_per_atom": -0.872, "energy_above_hull_meV_per_atom": 0, "cohesive_energy_eV_per_atom": 4.79, "band_gap_eV": 0.0, "states_at_fermi_level_per_eV_per_atom": 0.51, "unenhanced_sommerfeld_coefficient_mJ_per_K2_per_mol_of_atoms": 1.19, "density_g_per_cm3": 5.83, "volume_Å3_per_atom": 27.77, "magnetic_order": "none", "formation_energy_with_spin_orbit_eV_per_atom": -0.874, "band_gap_with_spin_orbit_eV": 0.0, "states_at_fermi_level_with_spin_orbit_per_eV_per_atom": 0.5, "dimensions_of_bonding": 3, "is_polar": false, "nearest_neighbours_Å": {"Y–C": 2.51, "Y–Sn": 3.08}, "neighbours": {"Y1, Y2 and Y3": "6 Sn at 3.18 to 3.22 Å and 8 Y (2 at 3.31 and 6 at 3.82 to 3.97 Å)", "Y4": "6 Sn (2 at 3.18, 2 at 3.21 and 2 at 3.23 Å) and 2 Y at 3.31 Å", "Y5 and Y7": "1 C at 2.51 Å, 5 Sn at 3.10 to 3.84 Å and 8 Y at 3.51 to 3.98 Å", "Y6 and Y8": "5 Sn at 3.08 to 3.61 Å and 10 Y at 3.71 to 3.96 Å", "Sn1 and Sn3": "9 Y at 3.10 to 3.84 Å and 2 Sn at 3.69 to 3.83 Å", "Sn2 and Sn4": "9 Y at 3.08 to 3.61 Å", "C": "6 Y at 2.51 Å [CY₆ octahedron]"}, "lowest_mixture_of_other_formulas": [{"formula": "Y5Sn3", "space_group": "P6_3/mcm", "share_of_atoms": 0.646, "formation_energy_eV_per_atom": -0.866, "structure_is_from": "the Materials Project"}, {"formula": "Y4Sn2C", "space_group": "I4/mmm", "share_of_atoms": 0.212, "formation_energy_eV_per_atom": -0.835, "structure_is_from": "OQMD"}, {"formula": "Y4Sn3", "space_group": "I-43d", "share_of_atoms": 0.141, "formation_energy_eV_per_atom": -0.887, "structure_is_by_analogy": true}], "energy_above_that_mixture_meV_per_atom": -10}, "notes_on_the_results": {"notes": ["The formation energy is relative to hcp Y (ferromagnetic in r²SCAN, unlike the real metal; the moments lower that metal by about 40 meV per Y atom), grey Sn and graphite.", "The relaxed crystal is itself among the listed phases, one built by analogy with a form of Y₂₀Si₁₂C.", "No lower state came from starting with parallel or opposed spins."]}, "run_times": {"relaxation_and_ground_state": ["The learned potential PET-MAD, first guess at the structure, which DFT may not use (33 atoms): 11 s on 4 vCPUs (Intel Xeon).", "r²SCAN single point, 13 runs: from 13 s (33 atoms, 40 k-points, light settings) to 2.8 min (66 atoms, 20 k-points, spin-polarised, light settings) on 16 vCPUs (Intel Xeon), summing to 14 min.", "r²SCAN relaxation (33 atoms, 48 k-points, 5 steps): 54 s on 16 vCPUs (Intel Xeon).", "r²SCAN single point with band energies (33 atoms, 48 k-points, bands at 108 k-points): 81 s on 16 vCPUs (Intel Xeon).", "r²SCAN single point with density of states (33 atoms, 24 k-points, 192-point k-mesh for the density of states): 73 s on 16 vCPUs (Intel Xeon).", "r²SCAN+SOC single point with density of states (33 atoms, 24 k-points, 192-point k-mesh for the density of states): 2.8 min on 16 vCPUs (Intel Xeon).", "Together these used 5.3 vCPU-hours."]}}